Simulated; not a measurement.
{"formula": "In2UCl6", "space_group": "P2_1/c", "property": "electric field gradients and quadrupole couplings", "method": {"name": "r²SCAN+U (U = 1 eV on uranium)", "program": "dft", "known_error": "In our tests on 74 crystals, none a known magnet or with a U, 83 quadrupole couplings lay typically 10% from the measured ones, but small ones can be far off, and in four salts with nearly degenerate d orbitals Fe's Mössbauer splittings were mostly 1.6 to 3 times too large."}, "notes": ["The gradients are for atoms at rest. Vzz is the tensor's principal value of largest size. A coupling is the size of eQVzz/h, for the isotope's tabulated quadrupole moment Q (Stone, IAEA, INDC(NDS)-0833, 2021). A site's number counts its element's sites in the structure's order.", "Spin–orbit coupling is left out, which can move the gradients at and beside In and U. In our tests it moved some heavy elements' by next to nothing, and Bi's in Bi₂Se₃ by over half.", "The gradients are those of the magnetic state, whose order, uneven filling of the orbitals or slight distortion can give a site a gradient or an asymmetry that the structure's symmetry forbids. Where it makes a site's atoms differ, the largest is given. An NQR line leaves out the hyperfine field of that order, which would split it.", "The remaining notes are on the crystal's structure and ground state.", "The ground state's moments on uranium are the spins alone, without the orbital moments that spin–orbit coupling brings. The real moments on uranium, and their order, may be quite different, or they may vanish.", "In our tests on UO₂, CeO₂ and CeF₃, the gap in r²SCAN+U was about 1 to 3 eV too narrow (against the measured gaps in Chen and Kaltsoyannis, J. Phys. Chem. C 126, 11426, 2022; Lukens et al., Chemical Science, 2023; and Itoh et al., Journal of Luminescence, 2009).", "With spin–orbit coupling a gap in r²SCAN+U is usually too narrow, so it needn't be nearer the real one than the gap without.", "r²SCAN+U can choose the wrong magnetic order, or give one to a crystal that really has none."], "caution": "The crystal's structure or ground state is in some doubt; see the notes after the results.", "values": {"sites": {"In": {"Vzz_1e21_V_per_m2": -0.78, "asymmetry": 0.76, "isotope": "115In", "quadrupole_coupling_size_MHz": 14.5, "highest_NQR_line_MHz": 2.3}, "U": {"Vzz_1e21_V_per_m2": null}, "Cl1": {"Vzz_1e21_V_per_m2": -3.23, "asymmetry": 0.22, "Vzz_axis": "at 88° to its shortest bond (to U)", "isotope": "35Cl", "quadrupole_coupling_size_MHz": 6.39, "highest_NQR_line_MHz": 3.22}, "Cl2": {"Vzz_1e21_V_per_m2": -3.66, "asymmetry": 0.73, "Vzz_axis": "at 81° to its shortest bond (to U)", "isotope": "35Cl", "quadrupole_coupling_size_MHz": 7.24, "highest_NQR_line_MHz": 3.93}, "Cl3": {"Vzz_1e21_V_per_m2": -2.16, "asymmetry": 0.54, "Vzz_axis": "at 83° to its shortest bond (to U)", "isotope": "35Cl", "quadrupole_coupling_size_MHz": 4.27, "highest_NQR_line_MHz": 2.24}}}, "structure": {"cell": {"a": 7.235, "b": 8.608, "c": 11.749, "beta": 123.88}, "sites": [["In", "4e", 0.2808, 0.0917, 0.7547], ["U", "2a", 0, 0, 0], ["Cl", "4e", 0.132, 0.0502, 0.2554], ["Cl", "4e", 0.2345, 0.7435, 0.0714], ["Cl", "4e", 0.3522, 0.1487, 0.036]], "relaxed_in": "r²SCAN+U (U = 1 eV on uranium)", "starting_structure": "a calculated one from the Alexandria database"}, "ground_state": {"method": "r²SCAN+U", "program": "dft", "energy_above_hull_meV_per_atom": 51, "magnetic_order": "ferromagnetic", "kind_of_order_is_decided_in_this_method": false}, "notes_on_the_results": {"notes": ["In 10²¹ V/m², Vzz comes out as +1.19 (asymmetry 0.44) at U. That isn't given as a value, since the f shell may be partly filled, and this calculation can't be relied on for which of its orbitals are filled.", "By Löwdin's projections, Cl1's p orbital along the axis of Vzz holds 1.84 electrons, and the two across it 1.76 each on average; Cl2's p orbital along the axis of Vzz holds 1.84 electrons, and the two across it 1.76 each on average; Cl3's p orbital along the axis of Vzz holds 1.82 electrons, and the two across it 1.77 each on average. These counts move charge from anions to cations, so they compare only between sites with like neighbours, and to about 0.03 electron. In our tests an imbalance of under 0.2 electron followed the gradient poorly.", "The remaining notes are on the crystal's structure and ground state.", "The crystal's relaxation moved far from the starting structure.", "The magnetic order is undecided, since the lowest states are too close to rank with confidence. The spins lie 7.2 Å or more apart and hardly couple, so they would be paramagnetic at all but the lowest temperatures.", "The electrons with a U may settle in several states, and this is the lowest that a search found in this cell."]}, "run_times": {"this_property": ["r²SCAN+U single point with electric field gradients (18 atoms, 60 k-points, spin-polarised): 46 s on 16 vCPUs (AMD EPYC).", "r²SCAN+U single point (18 atoms, 60 k-points, spin-polarised): 56 s on 16 vCPUs (AMD EPYC).", "Together these used 27 vCPU-minutes."]}}